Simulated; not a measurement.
{"material": "amorphous Sb₅₈Se₂₉Te₁₃", "family": "selector and phase-change alloys", "design": {"base": "Sb", "second": "Se", "second_percent": 29, "third": "Te", "third_percent": 13, "fourth": null, "fourth_percent": 0}, "nominal_atomic_percent": {"Sb": 58.0, "Se": 29.0, "Te": 13.0}, "method": "One cell of this glass, which learned potentials quenched from the melt and DFT then relaxed. One cell's values scatter about the glass's. The melts were cooled under a load, which was chosen to bring six trial glasses near their measured densities. So fast a quench leaves more disorder than a real glass has, and the composition may really crystallise or unmix. VASP then calculated the cells in r²SCAN+rVV10 at one k-point, without spin. A cell counts as relaxed if no force is over 0.15 eV/Å. A learned potential proposes how the ions follow a strain or a field, and directions in which it slides are pinned. That can leave one cell's modulus a fifth too high. The moduli are Voigt's averages, an upper bound. Neighbours are counted within 0.4 Å of the sum of their covalent radii but not across four-membered rings, and their means are over the atoms. The mean bond length averages each kind of bond's median. The formation energy is from the elements' crystals and molecules, whose runs had their own cutoff and k-meshes, with no correction. The electrons' responses are plain r²SCAN's. The spectrum is of independent electrons on a finer mesh, with the empty bands raised by HSE06's shift. Tauc's line is fitted where α is 100,000 to 400,000 per cm. The index is at 1550 nm, from that spectrum alone. The index leaves out the defects' absorption, below the Tauc gap or under 0.25 eV in r²SCAN. A nearly gapless cell's index can be a fifth from the others'.", "check_against_measurements": {"summary": "Against measurements on chalcogenide films and glasses, this method's mean error, and its root-mean-square error in a change, were: density 3% low and 4% (32 cases, and 1 with no value); Young's modulus 14% low and 20% (32 cases); index 7% high and 11% (18 cases); dielectric constant κ 4% high and 24% (8 cases, and 2 with no value); Tauc gap 22% low and 29% (27 cases). Over amorphous materials of all sorts, they were 1% high and 2% for 50 bond lengths, and 1% high and 13% for 53 coordination numbers. Between like materials the Tauc gap did no better than predicting no change. There were too few cases to judge dielectric constant κ. No formation energy or thermal conductivity was compared.", "properties": {"density": {"bar": "met", "least_change_taken_as_resolved": "10%"}, "Young's modulus": {"bar": "missed, with an error in a change of 20%, against a bar of 13% and 44% for predicting no change", "least_change_taken_as_resolved": "22%"}, "refractive index": {"bar": "missed, with an error in a change of 11%, against a bar of 3.5% and 22% for predicting no change", "least_change_taken_as_resolved": "13%"}, "mean bond length": {"bar": "missed, with an error in a change of 2.7% among films, against a bar of 2% and 22% for predicting no change", "least_change_taken_as_resolved": "4%"}, "mean coordination number": {"bar": "missed, with an error in a change of 13% (15% among films), against a bar of 10% and 69% for predicting no change", "least_change_taken_as_resolved": "17%"}}, "failed": {"Tauc gap, between like materials": "an error in a change of 29%, against a bar of 9% and 24% for predicting no change"}}, "atoms_in_the_cell": {"Sb": 58, "Se": 29, "Te": 13}, "density_g_per_cm3": 5.692, "youngs_modulus_gpa": 22.579, "mean_coordination": 2.72, "mean_bond_length_angstrom": 2.789, "formation_energy_ev_per_atom": -0.046, "bulk_modulus_gpa": 19.051, "shear_modulus_gpa": 8.668, "failures": [], "structure_from_the_learned_potential": {"cubic_cell_side_angstrom": 14.57, "positions_angstrom": {"Sb": [[8.442, 6.354, 2.973], [4.17, 14.364, 7.492], [14.17, 10.483, 8.563], [3.584, 1.353, 4.533], [3.821, 8.716, 5.582], [11.729, 5.26, 8.832], [10.461, 3.894, 1.698], [1.858, 4.858, 5.817], [6.453, 9.388, 4.444], [14.315, 7.111, 2.186], [7.061, 8.59, 1.808], [7.2, 2.414, 3.489], [11.113, 1.814, 5.963], [4.502, 5.946, 6.07], [9.342, 6.137, 0.238], [5.05, 2.665, 8.932], [5.202, 0.723, 2.235], [10.434, 0.186, 0.645], [3.982, 2.781, 0.592], [4.818, 11.59, 7.475], [6.553, 10.412, 11.671], [10.607, 12.254, 7.83], [3.815, 5.273, 9.301], [10.632, 7.844, 3.984], [2.467, 8.17, 11.858], [7.796, 0.358, 10.779], [10.795, 9.792, 1.707], [0.488, 10.897, 5.858], [13.975, 9.926, 13.596], [2.49, 10.751, 2.261], [1.127, 4.546, 8.665], [10.339, 9.299, 10.555], [3.245, 5.366, 12.123], [0.054, 7.606, 8.522], [2.429, 3.571, 2.959], [5.999, 6.301, 12.076], [4.866, 6.872, 1.141], [11.832, 12.993, 4.261], [5.902, 12.106, 3.635], [6.701, 4.945, 14.47], [12.401, 5.718, 5.482], [2.819, 8.397, 8.91], [13.368, 5.793, 13.138], [0.329, 7.257, 5.699], [8.34, 12.675, 0.827], [10.45, 3.076, 12.069], [12.428, 2.706, 9.95], [1.591, 14.18, 3.45], [12.662, 12.882, 11.518], [1.255, 14.508, 10.173], [9.056, 4.163, 7.988], [1.412, 1.557, 14.526], [13.196, 11.326, 2.343], [4.047, 13.3, 12.524], [7.034, 0.222, 7.019], [8.214, 7.507, 9.667], [9.026, 9.305, 5.878], [10.307, 11.301, 13.742]], "Se": [[7.23, 12.146, 6.443], [13.224, 3.301, 6.424], [6.337, 3.093, 6.735], [3.53, 12.003, 4.69], [14.181, 8.002, 11.747], [11.483, 9.768, 7.924], [13.205, 4.921, 3.124], [1.64, 9.228, 0.116], [11.508, 0.7, 3.013], [12.681, 13.461, 8.828], [4.872, 11.1, 1.257], [8.303, 7.066, 7.09], [2.367, 10.974, 8.981], [0.38, 11.59, 11.816], [12.397, 12.942, 0.039], [12.907, 9.992, 4.729], [5.05, 8.644, 13.013], [8.215, 0.325, 4.677], [5.325, 13.192, 9.643], [9.703, 3.923, 5.391], [0.291, 1.713, 2.419], [10.067, 0.415, 12.108], [2.851, 8.313, 3.194], [13.912, 0.547, 11.869], [8.426, 2.24, 1.13], [6.238, 9.227, 9.394], [8.533, 9.068, 12.737], [10.007, 1.698, 8.435], [12.308, 7.631, 0.565]], "Te": [[2.433, 13.528, 0.345], [1.141, 5.409, 0.407], [3.198, 1.298, 11.712], [1.3, 1.786, 8.061], [7.188, 3.278, 10.795], [5.023, 5.08, 3.377], [14.567, 13.752, 5.826], [6.535, 14.436, 13.307], [0.162, 3.866, 11.484], [10.815, 6.191, 11.365], [9.107, 11.931, 10.236], [9.311, 11.69, 3.4], [12.29, 2.95, 14.252]]}}, "structure_relaxed_by_dft": {"cubic_cell_side_angstrom": 14.755, "positions_angstrom": {"Sb": [[8.521, 6.508, 2.9], [4.309, 14.539, 7.667], [14.236, 10.635, 8.615], [3.597, 1.412, 4.647], [3.776, 8.842, 5.544], [11.859, 5.412, 9.016], [10.499, 4.031, 1.711], [1.88, 4.936, 5.91], [6.491, 9.383, 4.519], [14.461, 7.178, 2.227], [6.961, 8.753, 1.808], [7.286, 2.367, 3.566], [11.149, 1.941, 6.134], [4.504, 6.084, 6.073], [9.35, 6.214, 0.166], [5.29, 2.605, 9.199], [5.227, 0.687, 2.37], [10.64, 0.217, 0.668], [4.04, 2.699, 0.635], [4.792, 11.717, 7.593], [6.626, 10.482, 11.862], [10.678, 12.398, 7.805], [4.046, 5.208, 9.436], [10.75, 7.913, 3.902], [2.544, 8.242, 11.817], [7.887, 0.468, 11.087], [11.027, 9.922, 1.722], [0.512, 11.045, 5.947], [14.233, 9.967, 13.712], [2.576, 10.934, 2.221], [1.316, 4.634, 8.748], [10.436, 9.536, 10.618], [3.398, 5.476, 12.235], [14.605, 7.727, 8.621], [2.45, 3.575, 2.957], [6.103, 6.563, 12.319], [4.873, 6.874, 1.204], [11.994, 13.13, 4.264], [6.055, 12.163, 3.867], [6.731, 5.014, 14.626], [12.537, 5.793, 5.526], [2.652, 8.491, 8.874], [13.642, 5.71, 13.425], [0.284, 7.31, 5.811], [8.483, 12.898, 0.854], [10.619, 3.191, 12.287], [12.622, 2.861, 10.152], [1.663, 14.377, 3.505], [12.734, 13.012, 11.566], [1.226, 14.714, 10.274], [9.16, 4.298, 8.18], [1.471, 1.503, 14.685], [13.417, 11.447, 2.379], [4.115, 13.456, 12.672], [7.178, 0.215, 7.158], [8.353, 7.63, 9.695], [9.173, 9.447, 5.804], [10.496, 11.53, 13.97]], "Se": [[7.217, 12.264, 6.482], [13.303, 3.508, 6.617], [6.481, 3.05, 6.966], [3.607, 12.085, 4.764], [14.622, 7.935, 11.982], [11.57, 9.925, 7.848], [13.413, 4.983, 3.197], [1.783, 9.498, 14.749], [11.638, 0.65, 3.053], [12.713, 13.578, 8.887], [4.991, 11.152, 1.309], [8.545, 7.223, 7.129], [2.267, 11.065, 9.052], [0.226, 11.684, 11.823], [12.542, 13.136, 0.043], [13.175, 10.108, 4.722], [5.222, 8.827, 13.387], [8.37, 0.318, 4.807], [5.381, 13.263, 9.767], [9.753, 4.026, 5.551], [0.359, 1.713, 2.42], [10.192, 0.506, 12.312], [2.823, 8.446, 3.184], [13.998, 0.499, 11.917], [8.548, 2.279, 1.237], [6.26, 9.212, 9.611], [8.743, 9.269, 12.779], [10.074, 1.833, 8.544], [12.492, 7.723, 0.575]], "Te": [[2.335, 13.554, 0.196], [1.22, 5.507, 0.43], [3.168, 1.264, 11.874], [1.255, 1.836, 8.175], [7.491, 3.316, 11.015], [5.125, 5.095, 3.449], [0.016, 13.881, 5.838], [6.561, 14.665, 13.587], [0.176, 3.895, 11.657], [11.108, 6.397, 11.586], [9.012, 11.989, 10.071], [9.468, 11.853, 3.401], [12.398, 2.969, 14.53]]}}, "run_times": ["melt and quench on a learned NEP in LAMMPS, and an anneal on PET-MAD-S 1.6, 6 runs (100 atoms): 658 to 1,168 s each on 4 vCPUs (AMD EPYC, Intel Xeon).", "r²SCAN+rVV10 relaxation in VASP, 6 runs (100 atoms): 590 to 2,061 s each on 16 vCPUs (AMD EPYC, Intel Xeon).", "r²SCAN response to a field in VASP, with no result: 78 s on 16 vCPUs (Intel Xeon).", "r²SCAN+rVV10 elastic constants in VASP, 6 runs (100 atoms): 988 to 1,700 s each on 16 vCPUs (AMD EPYC, Intel Xeon).", "HSE06 levels in VASP, 4 runs (100 atoms): 143 to 325 s each on 16 vCPUs (AMD EPYC, Intel Xeon).", "r²SCAN optical spectrum in VASP, 4 runs (100 atoms): 562 to 771 s each on 16 vCPUs (AMD EPYC, Intel Xeon).", "r²SCAN response to a field in VASP, 3 runs (100 atoms): 2,690 to 4,332 s each on 16 vCPUs (AMD EPYC, Intel Xeon).", "r²SCAN+rVV10 force constants in VASP, 3 runs (100 atoms): 600 to 762 s each on 16 vCPUs (AMD EPYC, Intel Xeon)."]}